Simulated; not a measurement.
{"material": "amorphous Si₈₈Mg₁₂ oxynitride with 32% N", "family": "silicate, aluminate and oxynitride glasses", "design": {"Al": 0, "Mg": 12, "Sr": 0, "La": 0, "Y": 0, "Sc": 0, "Ta": 0, "Ti": 0, "nitrogen": 32}, "nominal_atomic_percent": {"Si": 33.58, "Mg": 4.58, "O": 42.05, "N": 19.79}, "method": "A learned potential (a NEP fitted to r²SCAN) cooled 16 melts of about 399 atoms from 4224 K at 7 K/ps in LAMMPS. Anions were kept from pairing in the melts, and any percentage of N in the name is of the anions. The densities and neighbours are the potential's, at 300 K, over the 16 that stayed amorphous. The mean coordination counts the anions around a cation, which lie within 2.7 Å of Mg and 2.1 Å of Si, or 0.1 Å more for nitrogen. The neighbours are counted in the same way. The rest are means over small cells, which the potential quenched faster. r²SCAN in the DFT code relaxed the atoms without spin, in a cell whose volume the potential had set, and HSE06 was run on the result. A gap lies between a cell's highest filled and lowest empty levels at Γ, so tail and defect states count. The formation energy is from the elements' crystals and O₂ and N₂ molecules, with no correction. The quench is many orders of magnitude faster than any real melt's, and the glass has no hydrogen or pores, so a deposited film may be denser or lighter. This composition may crystallise, unmix or lose nitrogen when it is really melted.", "check_against_measurements": {"summary": "This method's density was compared with 56 measurements on bulk silicate, aluminate and oxynitride glasses, of which 23 were new after the potential's last refit. It was 4% low on average and 11% low at worst, in the only glass with Ta, and a change between two glasses was off by 3.7% (root mean square). Only one glass had Ti, and every one with nitrogen also had Mg, Sr, Sc, Y or La. The number density is the same quantity over the known mean mass, so it has the same errors. No deposited film was compared, and nor was any gap, formation energy or coordination number.", "properties": {"density": {"bar": "met", "least_change_taken_as_resolved": "8%"}, "number density": {"bar": "met", "least_change_taken_as_resolved": "8%"}}}, "density_g_per_cm3": {"mean": 2.597, "standard_error": 0.012}, "atoms_per_nm3": {"mean": 78.039, "standard_error": 0.372}, "mean_coordination": {"mean": 4.07, "standard_error": 0.007}, "formation_energy_ev_per_atom": {"mean": -2.223, "standard_error": 0.005}, "r2scan_gap_ev": {"mean": 3.413, "standard_error": 0.095}, "hse06_gap_ev": {"mean": 4.351, "standard_error": 0.101}, "each_glass_density_g_per_cm3": [2.489, 2.66, 2.595, 2.633, 2.602, 2.569, 2.622, 2.536, 2.596, 2.648, 2.668, 2.539, 2.625, 2.636, 2.576, 2.565], "neighbours": {"Mg": {"O": {"number": 3.154, "distance_angstrom": 2.129}, "N": {"number": 1.397, "distance_angstrom": 2.173}}, "Si": {"O": {"number": 2.386, "distance_angstrom": 1.641}, "N": {"number": 1.618, "distance_angstrom": 1.732}}}, "small_cells": {"asked": 6, "relaxed": 6, "with_hse06": 6, "whose_relaxation_ended_early": 0, "with_crystalline_order": 0}, "run_times": ["a learned potential's quench at 7 K/ps in LAMMPS, 4 melts to a run, 4 runs (396 to 403 atoms): 4,049 to 4,308 s each on 4 vCPUs (AMD EPYC).", "a learned potential's quench of 6 small cells in LAMMPS (81 atoms): 258 s on 4 vCPUs (AMD EPYC).", "r²SCAN relaxation, 6 runs (79 to 81 atoms): 18 to 36 s each on 16 vCPUs (AMD EPYC, Intel Xeon).", "r²SCAN single point, 6 runs (79 to 81 atoms): 5 to 14 s each on 16 vCPUs (AMD EPYC, Intel Xeon).", "HSE06 single point, 6 runs (79 to 81 atoms): 13 to 30 s each on 16 vCPUs (AMD EPYC, Intel Xeon)."]}